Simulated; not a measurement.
{"formula": "AuZn13", "space_group": "C2/m", "property": "optical response and colour of a metal", "method": {"name": "r²SCAN", "program": "dft", "known_error": "In our tests on 21 metals, its reflectance near 633 nm missed the measured one by 4 percentage points in the median, but by 19 to 28 in copper, TiN and AuAl₂, and in an earlier test by 38 in VN."}, "notes": ["The spectrum is that of independent particles, without local fields or spin–orbit coupling. The free electrons' damping isn't calculated, but taken as 0.1 eV. The transitions between bands are smeared by 0.1 eV, and their lifetimes, which would smooth peaks and dips, are left out.", "A reflectance is a flat surface's at normal incidence, and the colour is that of its mirror reflection in daylight. They and ε are means over polarisations. The film is free-standing and has that mean ε, and the sunlight is AM1.5G. The sphere is far smaller than the wavelength, and a value for a range is a mean over photon energy.", "The lowest plasmon is taken as the first energy at which ε₁ rises through zero with an ε₂ under 2, or under 5 if that zero is sharp. The strongest peak of energy loss can lie far higher. Over 8 eV ε₁ often grazes zero, so the plasmon can be many eV wide, and another zero could have counted. Its energy hasn't been tested against measurement."], "values": {"unscreened_plasma_energy_of_free_electrons_eV": 6.22, "least_unscreened_plasma_energy_over_polarisations_eV": 5.55, "polarisation_of_plasmon_and_onset": "in the direction in which the crystal conducts best", "lowest_plasmon_eV": 12.15, "interband_onset_eV": null, "reflectance_percent": {"450 nm": 81, "550 nm": 79, "633 nm": 77, "650 nm": 77}, "permittivity_at_633_nm": {"ε1": -26, "ε2": 41}, "interband_ε2": {"0.5 eV": 122, "0.75 eV": 88, "1 eV": 65, "1.25 eV": 70, "1.5 eV": 53, "2 eV": 39, "3 eV": 13, "5 eV": 2.1}, "plasmonic_quality_−ε1/ε2_at_633_nm": 0.64, "colour_CIELAB": {"L*": 91, "a*": 0, "b*": -1, "C*": 2}, "sunlight_absorbed_by_an_opaque_piece_percent": 22, "daylight_through_a_10_nm_film_percent": 9, "width_of_hyperbolic_range_eV": 0.0, "absorption_of_a_small_sphere_in_water_um2_per_um3": {"400 to 700 nm": 5.7, "700 to 1350 nm": 2.1}, "mean_interband_ε2_from_800_to_2500_nm": 76}, "structure": {"cell": {"a": 10.962, "b": 7.303, "c": 5.274, "beta": 101.9}, "sites": [["Au", "2a", 0, 0, 0], ["Zn", "2c", 0, 0, 0.5], ["Zn", "4i", 0.221, 0, 0.8296], ["Zn", "4i", 0.3968, 0, 0.5794], ["Zn", "8j", 0.0936, 0.3198, 0.8425], ["Zn", "8j", 0.1829, 0.1803, 0.3102]], "relaxed_in": "r²SCAN", "starting_structure": "a calculated one, made by putting other elements into a structure from the Materials Project or the Crystallography Open Database and relaxing it with the learned potential PET-OMat"}, "ground_state": {"method": "r²SCAN", "program": "dft", "energy_above_hull_meV_per_atom": 47, "magnetic_order": "none"}, "notes_on_the_results": {"notes": ["The free electrons' plasma energy is 6.22 eV (7.2 nearly perpendicular to the ab plane, 5.8 at 5° from a and 5.6 along b). The plasmon is given for light polarised in the direction in which the crystal conducts best. With the transitions between bands, the lowest plasmon lies at 12.15 eV, where that polarisation's ε₁ rises through zero and ε₂, with the free electrons' part, is 1.0.", "For light polarised in the direction in which the crystal conducts best, the ε₂ of the transitions between bands is already over 1 at 0.3 eV, the lowest energy that is looked at, so no onset is given. A clear window, in which it stays under 1 just above the plasmon, is looked for only where the plasmon lies under 5 eV.", "At 633 nm, by axis, ε is −39 + 29i at 11° from c, −22 + 46i along b and −18 + 48i at 22° from a. Depending on the polarisation, the reflectance runs from 73 to 84%, a contrast of 10 points by the unrounded values.", "The absorption of a small sphere of it in water has no strong, clear peak between 0.5 and 5 eV, but rises to 83 μm² per μm³ by 5 eV. The sphere's plasmon needs ε₁ near −3.5 and a small ε₂.", "From 0.98 eV to 1.18 eV, ε₁ is negative for one polarisation and positive for another. But to count as hyperbolic it has to be larger in size than ε₂ in both, and no such range is 0.05 eV wide. Within that stretch it comes nearest at 1.08 eV, where ε is −63 + 80i at 5° from c and 5.3 + 71i along b."]}, "run_times": {"this_property": ["r²SCAN single point with independent-particle optics (14 atoms, 320 k-points, 80-point k-mesh for the optics, 154 bands, k·p interpolation between the k-points): 50 s on 16 vCPUs (AMD EPYC)."]}}